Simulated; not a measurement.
{"material": "amorphous SiO₂/largely crystalline HfO₂ with an oxide layer of 50% Ba and 50% P", "family": "dipole layers between amorphous silica and largely crystalline hafnia", "design": {"dopant": "P", "codopant": "Ba", "share": 50}, "added_cations_1e14_per_cm2": {"Ba": 3.63, "P": 3.63}, "method": "Learned potentials made this structure. NEP89 quenched the two films, and PET-MAD relaxed them, and then, with every mass set to 25 u, melted the middle of the stack at 5000 K, held it at 3200 K for 4.5 ps, cooled it to 1400 K in 9 ps and then to 100 K, and relaxed it. r²SCAN at 500 eV (PAW, Γ point, dipole correction) then relaxed it for up to 12 steps, towards 0.12 eV/Å. Atoms tagged 0 stayed where the potentials put them, and those tagged 2 moved as one body. The undoped stacks' and crystalline oxides' values were calculated beforehand in the DFT code, with the same PAW files. A threshold shift is the vacuum step of a blank, which is the same stack with a layer of HfO₂, less this stack's. In trials with P alone, no chain of bonds joined the silica to the hafnia in 3 of 16 cells. The shift of such a cell is that of two separate faces with the oxide between them, and not of a bonded gate stack.", "check_against_measurements": "This method missed its check: for six elements, differences between mean shifts were 0.32 V off, where 0.25 was allowed and predicting no change gives 0.44. That supports a large change's direction, and not its size. The other quantities are unchecked. No measured shift was compared for Ba. No measured shift was compared for P.", "limits": "There is no silicon channel, gate metal or fixed charge, and the layer was put at the interface by hand. The potentials have no explicit long-range electrostatics. PET-MAD's energies favour large dipoles more than r²SCAN's do, so it probably exaggerates differences between layers. The slab's free faces can set its gap. The melt's height is fixed by an assumed volume for each oxide, which the added thickness mostly repeats.", "note": "This is one small glass. Its step scatters from glass to glass by 0.6 to 1.2 V, depending on the layer, so only the mean of many is a prediction. A state's shares are as the DFT code divides it among the atoms, and another division would give other shares.", "zero_of_the_shifts": "The blank only adds HfO₂ to HfO₂, which should shift nothing, yet its vacuum step lies 0.26 ± 0.05 V from that of the stack with no layer, for an unknown cause. So the zero of these shifts is unsure by about that much, and those from the blank were mostly more negative than the measured ones.", "threshold_shift_of_all_cells_V": {"mean": -0.84, "standard_error": 0.082, "cells": 128, "mean_from_the_stack_with_no_layer": -0.575}, "r2SCAN": {"vacuum_step_hafnia_less_silica_eV": 0.748, "slab_gap_eV": 3.548, "highest_filled_state_shares": {"O": 0.96, "Si": 0.0, "Hf": 0.04, "Ba": 0.0, "P": 0.0}, "lowest_empty_state_shares": {"O": 0.74, "Si": 0.24, "Hf": 0.0, "Ba": 0.01, "P": 0.0}, "threshold_shift_V": -2.606, "largest_force_left_eV_per_angstrom": 0.105, "dopants": {"Ba": {"effective_coordination_number": 5.2, "oxygen_bond_angstrom": 2.695, "share_of_its_oxygens_on_Si": 0.33, "share_of_its_oxygens_on_Hf": 0.52}, "P": {"effective_coordination_number": 3.9, "oxygen_bond_angstrom": 1.541, "share_of_its_oxygens_on_Si": 0.19, "share_of_its_oxygens_on_Hf": 0.56}}, "Si_O_Si_bridges": 44, "oxygens_on_one_Si": 8, "O_O_bonds": 0}, "structure_from_the_learned_potentials": {"cell_angstrom": [10.5, 10.5, 30.0], "elements": "O O Si O Si O O O O O Si Si O O O O O O O Si O O Si O O O O O Si O O O O Si O Si O Si O O Si O O O Si O O O Si O Si Si Si Si Si O O O O O O O O O Si Si Si Si O Si O Si Hf O O O Hf Hf O O O O O O Hf Hf O O O O O O O O O O O O O O O Hf Hf O O Hf Hf O O Hf Hf O O O Hf O O Hf Hf Hf O Hf O O O O O Hf O O Hf Hf O Hf O O O O Hf Hf O O Hf Hf O O Ba O O O P O O O O Ba O Ba P P O O O O P Ba", "tags": "0001001101111000001110110011010100000101011001001011111111001111100000001122122121212221211112212222221121111222212211221121211222112111121211121111111111111111111111", "positions_angstrom": [[3.497, 2.172, 6.239], [4.709, 10.22, 8.566], [0.591, 2.062, 8.601], [7.457, 2.571, 9.173], [2.102, 1.363, 6.249], [1.678, 7.81, 5.142], [0.583, 2.15, 10.219], [3.873, 3.346, 11.947], [9.574, 1.588, 8.257], [8.306, 0.5, 10.556], [7.069, 4.032, 9.639], [9.555, 5.2, 11.286], [5.858, 3.992, 10.655], [1.025, 2.388, 5.584], [9.637, 4.157, 6.332], [4.038, 8.484, 5.793], [7.383, 0.137, 8.208], [5.687, 0.768, 6.399], [4.78, 7.74, 10.823], [4.583, 4.674, 11.295], [10.408, 6.021, 10.159], [10.448, 8.305, 8.874], [4.524, 1.028, 9.486], [9.147, 6.396, 12.346], [1.365, 6.654, 7.522], [8.922, 6.267, 7.953], [8.267, 7.572, 10.183], [2.333, 7.742, 9.807], [2.509, 8.99, 5.899], [9.069, 9.098, 12.185], [2.26, 10.498, 5.374], [3.103, 1.287, 10.28], [4.19, 7.248, 8.17], [8.236, 1.189, 9.076], [9.948, 6.637, 5.607], [6.011, 10.142, 7.541], [7.526, 5.428, 5.912], [3.82, 7.055, 9.729], [5.747, 3.474, 6.314], [3.187, 2.452, 17.111], [4.978, 2.168, 6.854], [8.828, 0.931, 15.528], [8.284, 4.644, 10.486], [4.911, 2.234, 8.497], [9.001, 5.64, 6.461], [6.808, 7.697, 12.452], [5.216, 6.1, 6.274], [1.629, 1.094, 7.798], [0.265, 2.408, 11.777], [0.963, 3.523, 7.961], [5.208, 7.356, 12.398], [9.485, 7.045, 9.24], [3.683, 1.458, 18.304], [3.964, 1.751, 11.613], [8.28, 7.711, 11.818], [3.692, 5.482, 10.194], [5.03, 5.689, 12.463], [1.587, 2.125, 12.684], [6.573, 4.87, 8.367], [2.074, 9.091, 7.452], [7.163, 2.558, 14.302], [5.358, 1.206, 10.913], [9.722, 1.362, 12.425], [1.554, 10.07, 12.842], [8.646, 0.191, 12.117], [6.244, 4.941, 6.76], [4.938, 7.596, 6.802], [1.471, 7.997, 8.447], [6.199, 8.6, 7.074], [1.042, 6.544, 5.923], [1.518, 5.007, 5.639], [0.704, 3.779, 6.359], [9.711, 4.428, 20.671], [4.707, 0.007, 21.185], [6.345, 6.673, 23.043], [9.845, 4.15, 22.854], [6.548, 9.631, 20.702], [8.095, 5.558, 23.336], [8.091, 9.437, 24.789], [8.042, 5.582, 21.166], [6.345, 4.149, 22.852], [0.546, 2.782, 20.658], [2.845, 6.673, 23.045], [7.925, 2.617, 17.562], [4.594, 5.559, 23.335], [1.093, 0.31, 23.321], [8.098, 6.998, 24.856], [8.428, 2.785, 20.564], [9.844, 1.43, 23.035], [2.719, 8.236, 19.981], [8.895, 5.368, 16.228], [5.907, 4.468, 16.622], [2.917, 4.195, 19.4], [4.592, 9.438, 24.793], [4.595, 6.997, 24.859], [1.149, 5.349, 21.166], [6.342, 9.401, 22.84], [4.593, 4.184, 24.805], [9.845, 6.676, 23.034], [4.593, 1.742, 24.85], [9.845, 9.404, 22.838], [6.346, 8.148, 24.426], [4.409, 4.298, 17.943], [8.172, 0.245, 21.301], [2.845, 9.399, 22.839], [0.007, 6.067, 17.264], [9.804, 1.136, 20.507], [1.041, 0.168, 21.169], [9.551, 0.655, 18.588], [1.094, 5.558, 23.334], [9.845, 8.146, 24.421], [1.095, 4.184, 24.806], [1.094, 1.742, 24.852], [6.305, 4.32, 19.311], [2.845, 8.147, 24.426], [2.844, 1.425, 23.034], [3.438, 5.272, 16.317], [6.153, 6.139, 20.337], [9.845, 2.892, 24.433], [6.344, 2.891, 24.432], [3.747, 10.341, 18.279], [2.873, 10.052, 20.506], [8.093, 4.184, 24.808], [1.535, 6.337, 18.459], [2.843, 4.149, 22.85], [8.197, 8.535, 19.808], [4.473, 6.143, 18.754], [4.593, 0.309, 23.32], [1.09, 6.997, 24.856], [6.344, 1.425, 23.038], [7.698, 4.574, 17.495], [2.638, 3.144, 20.974], [8.094, 1.742, 24.854], [2.689, 6.266, 20.011], [9.593, 4.847, 18.707], [2.684, 1.518, 19.632], [4.459, 5.682, 21.26], [1.093, 9.437, 24.792], [7.783, 0.675, 17.545], [8.094, 0.312, 23.32], [6.679, 0.631, 19.286], [4.599, 2.727, 21.2], [6.286, 2.508, 20.258], [2.844, 2.891, 24.43], [5.045, 2.334, 18.593], [3.671, 0.979, 13.015], [0.505, 2.06, 16.725], [5.647, 8.029, 20.108], [9.497, 7.764, 17.792], [1.458, 6.794, 15.674], [7.51, 1.162, 14.722], [7.338, 9.013, 17.508], [10.349, 3.972, 11.968], [7.573, 0.289, 13.363], [7.302, 6.639, 18.395], [4.614, 8.16, 17.228], [4.256, 7.996, 13.464], [4.659, 3.193, 14.733], [2.112, 0.81, 13.442], [2.114, 5.378, 15.516], [6.468, 0.589, 15.73], [1.064, 4.474, 16.218], [2.04, 1.029, 14.908], [2.385, 5.046, 14.071], [8.109, 7.993, 18.388], [1.778, 7.535, 13.015]]}, "structure_after_r2SCAN": {"cell_angstrom": [10.5, 10.5, 30.0], "elements": "O O Si O Si O O O O O Si Si O O O O O O O Si O O Si O O O O O Si O O O O Si O Si O Si O O Si O O O Si O O O Si O Si Si Si Si Si O O O O O O O O O Si Si Si Si O Si O Si Hf O O O Hf Hf O O O O O O Hf Hf O O O O O O O O O O O O O O O Hf Hf O O Hf Hf O O Hf Hf O O O Hf O O Hf Hf Hf O Hf O O O O O Hf O O Hf Hf O Hf O O O O Hf Hf O O Hf Hf O O Ba O O O P O O O O Ba O Ba P P O O O O P Ba", "tags": "0001001101111000001110110011010100000101011001001011111111001111100000001122122121212221211112212222221121111222212211221121211222112111121211121111111111111111111111", "positions_angstrom": [[3.497, 2.172, 6.239], [4.709, 10.22, 8.566], [0.591, 2.062, 8.601], [7.46, 2.575, 9.194], [2.102, 1.363, 6.249], [1.678, 7.81, 5.142], [0.628, 2.172, 10.218], [3.85, 3.391, 11.896], [9.574, 1.588, 8.257], [8.329, 0.477, 10.519], [7.07, 4.041, 9.65], [9.53, 5.224, 11.304], [5.854, 4.058, 10.652], [1.025, 2.388, 5.584], [9.637, 4.157, 6.332], [4.038, 8.484, 5.793], [7.383, 0.137, 8.208], [5.687, 0.768, 6.399], [4.812, 7.752, 10.757], [4.557, 4.716, 11.268], [10.397, 6.06, 10.184], [10.448, 8.305, 8.874], [4.538, 1.03, 9.504], [9.097, 6.423, 12.341], [1.365, 6.654, 7.522], [8.922, 6.267, 7.953], [8.259, 7.619, 10.19], [2.342, 7.764, 9.794], [2.509, 8.99, 5.899], [8.996, 9.143, 12.232], [2.26, 10.498, 5.374], [3.131, 1.289, 10.308], [4.19, 7.248, 8.17], [8.236, 1.189, 9.076], [9.948, 6.637, 5.607], [6.011, 10.142, 7.541], [7.526, 5.428, 5.912], [3.824, 7.062, 9.715], [5.747, 3.474, 6.314], [3.08, 3.225, 16.623], [4.978, 2.168, 6.854], [8.707, 1.646, 15.186], [8.293, 4.69, 10.44], [4.911, 2.234, 8.497], [9.001, 5.64, 6.461], [6.758, 7.726, 12.441], [5.216, 6.1, 6.274], [1.629, 1.094, 7.798], [0.292, 2.437, 11.781], [0.963, 3.523, 7.961], [5.154, 7.426, 12.364], [9.464, 7.058, 9.253], [3.556, 2.434, 17.947], [4.005, 1.788, 11.635], [8.235, 7.745, 11.839], [3.66, 5.497, 10.155], [4.963, 5.752, 12.436], [1.567, 2.243, 12.781], [6.573, 4.87, 8.367], [2.074, 9.091, 7.452], [7.155, 2.988, 13.548], [5.39, 1.237, 10.914], [9.76, 1.358, 12.371], [1.59, 10.225, 12.663], [8.622, 0.246, 12.099], [6.244, 4.941, 6.76], [4.938, 7.596, 6.802], [1.471, 7.997, 8.447], [6.199, 8.6, 7.074], [1.042, 6.544, 5.923], [1.518, 5.007, 5.639], [0.704, 3.779, 6.359], [9.538, 5.534, 20.282], [4.546, 1.134, 20.768], [6.154, 7.816, 22.622], [9.654, 5.293, 22.432], [6.362, 10.715, 20.297], [7.904, 6.701, 22.914], [7.9, 10.58, 24.368], [7.874, 6.702, 20.751], [6.154, 5.292, 22.43], [0.369, 3.899, 20.282], [2.654, 7.815, 22.623], [7.752, 3.63, 17.005], [4.403, 6.702, 22.914], [0.902, 1.453, 22.9], [7.907, 8.141, 24.434], [8.253, 3.897, 20.162], [9.653, 2.572, 22.614], [2.497, 9.306, 19.639], [8.71, 6.436, 15.81], [5.77, 5.509, 16.24], [2.745, 5.262, 18.994], [4.401, 10.581, 24.371], [4.404, 8.14, 24.437], [0.944, 6.5, 20.724], [6.151, 10.544, 22.418], [4.402, 5.327, 24.383], [9.654, 7.818, 22.612], [4.401, 2.885, 24.428], [9.654, 10.547, 22.416], [6.154, 9.29, 24.004], [4.277, 5.365, 17.597], [7.951, 1.397, 20.88], [2.654, 10.542, 22.417], [-0.151, 7.045, 16.88], [9.636, 2.254, 20.151], [0.863, 1.289, 20.764], [9.415, 1.737, 18.228], [0.902, 6.701, 22.912], [9.654, 9.289, 23.999], [0.904, 5.327, 24.384], [0.903, 2.884, 24.43], [6.153, 5.364, 18.936], [2.654, 9.29, 24.005], [2.652, 2.568, 22.612], [3.222, 6.026, 15.949], [5.987, 7.212, 19.93], [9.653, 4.034, 24.012], [6.153, 4.034, 24.01], [3.666, 11.326, 18.016], [2.696, 11.115, 20.147], [7.902, 5.327, 24.386], [1.44, 7.444, 17.959], [2.652, 5.291, 22.429], [8.036, 9.645, 19.384], [4.337, 7.212, 18.325], [4.402, 1.452, 22.898], [0.898, 8.14, 24.434], [6.153, 2.568, 22.616], [7.569, 5.604, 17.104], [2.465, 4.208, 20.573], [7.903, 2.885, 24.432], [2.498, 7.351, 19.588], [9.404, 5.902, 18.306], [2.501, 2.576, 19.218], [4.268, 6.8, 20.83], [0.902, 10.58, 24.37], [7.664, 1.699, 17.218], [7.903, 1.455, 22.899], [6.509, 1.705, 18.867], [4.419, 3.834, 20.831], [6.114, 3.569, 19.926], [2.653, 4.034, 24.008], [4.856, 3.394, 18.249], [3.684, 1.085, 13.054], [0.505, 2.666, 16.287], [5.493, 9.109, 19.692], [9.366, 8.765, 17.422], [1.201, 7.351, 15.151], [7.425, 1.736, 14.325], [7.232, 10.035, 17.064], [10.32, 3.986, 11.951], [7.492, 0.523, 13.244], [7.15, 7.693, 18.016], [4.527, 9.227, 16.794], [4.159, 8.124, 13.333], [4.782, 3.812, 14.611], [2.124, 0.874, 13.439], [1.86, 5.926, 15.241], [6.301, 1.478, 15.363], [0.841, 5.184, 16.132], [1.994, 0.914, 14.913], [2.066, 5.347, 13.858], [7.971, 9.034, 17.989], [1.628, 7.723, 12.632]]}, "run_times": ["melt and quench of 2 cells with the learned potential PET-MAD, 64 runs (166 atoms): 2,567 to 7,205 s each on 4 vCPUs (AMD EPYC, Intel Xeon).", "r²SCAN relaxation, 128 runs (166 atoms): 124 to 1,775 s each on 16 vCPUs (AMD EPYC, Intel Xeon).", "HSE06 single point, 4 runs (166 atoms): 391 to 830 s each on 16 vCPUs (AMD EPYC)."]}